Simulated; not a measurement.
{"series": "The ions of RhCl₃₋ₙ(OH)ₙ, in the gas", "what_changes": "the number of Cl ligands that OH replaces, n", "about": "These values are gathered from the members' own records, and the series may have further members that aren't given here. A pair of members is compared in the methods that have both. The methods disagree on it if two put it in opposite orders, each by more than any stated margin, and it's otherwise too close to tell if one is within that margin. Signs are counted likewise. A percentage is null where the mean size is within the margin. Agreement between methods doesn't show that they're right.", "quantities": [{"quantity": "the vertical ionisation energy, in eV", "methods_and_checks": ["Single points in PySCF, in a triple-zeta basis with diffuse functions (quadruple zeta for CCSD(T)), on ωB97X-D3(BJ) structures, with a shared spin–orbit shift and, unless the value is vertical, zero-point energy. A member may never have been made. The check that follows covers only the members that are marked as within it. On 24 measured vertical ionisation energies of transition metals' compounds (d⁰ and d¹⁰ halides and oxides, metallocenes and two carbonyls), ωB97M-V is off by a mean of 0.22 eV (2.3%), which passes the limit of 5% that was set beforehand, as do its trends."], "members": [{"member": "RhCl3", "note": "The methods disagree on the spin of RhCl3: the triplet is lower in PBE0-D3(BJ) and r²SCAN-D4, by up to 0.24 eV. The relaxed RhCl3 is taken as the singlet in every method. The methods disagree on the spin of RhCl3: the quintet is lower in r²SCAN-D4, by up to 0.02 eV. The relaxed RhCl3 is taken as the singlet in every method. Its own record has more doubts.", "ωB97M-V": 10.26, "PBE0-D3(BJ)": 9.96, "r²SCAN-D4": 9.66, "B2GP-PLYP-D3(BJ)": 10.32, "CCSD(T)": 10.03}, {"member": "RhCl2(OH)", "note": "The methods disagree on the spin of RhCl2(OH): the triplet is lower in r²SCAN-D4, by up to 0.03 eV. The relaxed RhCl2(OH) is taken as the singlet in every method. In the reference determinant of B2GP-PLYP-D3(BJ), RhCl2(OH)⁺ at the neutral's structure is a mixture of spins (⟨S²⟩ is 0.91, against 0.75 for a pure doublet), which makes B2GP-PLYP-D3(BJ) less sure.", "ωB97M-V": 10.02, "PBE0-D3(BJ)": 9.72, "r²SCAN-D4": 9.38, "B2GP-PLYP-D3(BJ)": 9.74, "CCSD(T)": 9.77}, {"member": "Rh(OH)3", "ωB97M-V": 9.43, "PBE0-D3(BJ)": 9.22, "r²SCAN-D4": 8.95, "B2GP-PLYP-D3(BJ)": 9.19, "CCSD(T)": 9.33}], "agreement": {"margin": 0.05, "all methods": {"on_each_member's_sign": {"agree": 3, "disagree": 0}, "on_each_pair's_order": {"agree": 3, "disagree": 0}}, "PBE0-D3(BJ) against ωB97M-V": {"on_each_member's_sign": {"agree": 3, "disagree": 0}, "on_each_pair's_order": {"agree": 3, "disagree": 0}, "mean_difference": -0.27, "mean_absolute_difference_as_percent_of_the_mean_size": 2.7, "mean_absolute_difference_in_changes_between_members_as_percent_of_their_mean_size": 10.8}, "r²SCAN-D4 against ωB97M-V": {"on_each_member's_sign": {"agree": 3, "disagree": 0}, "on_each_pair's_order": {"agree": 3, "disagree": 0}, "mean_difference": -0.573, "mean_absolute_difference_as_percent_of_the_mean_size": 5.8, "mean_absolute_difference_in_changes_between_members_as_percent_of_their_mean_size": 19.3}, "B2GP-PLYP-D3(BJ) against ωB97M-V": {"on_each_member's_sign": {"agree": 3, "disagree": 0}, "on_each_pair's_order": {"agree": 3, "disagree": 0}, "mean_difference": -0.153, "mean_absolute_difference_as_percent_of_the_mean_size": 2.0, "mean_absolute_difference_in_changes_between_members_as_percent_of_their_mean_size": 41.0}, "CCSD(T) against ωB97M-V": {"on_each_member's_sign": {"agree": 3, "disagree": 0}, "on_each_pair's_order": {"agree": 3, "disagree": 0}, "mean_difference": -0.193, "mean_absolute_difference_as_percent_of_the_mean_size": 2.0, "mean_absolute_difference_in_changes_between_members_as_percent_of_their_mean_size": 18.1}}}, {"quantity": "the adiabatic ionisation energy, in eV", "methods_and_checks": ["Single points in PySCF, in a triple-zeta basis with diffuse functions (quadruple zeta for CCSD(T)), on ωB97X-D3(BJ) structures, with a shared spin–orbit shift and, unless the value is vertical, zero-point energy. A member may never have been made. Each ion has the lowest form that any start reached. Other isomers weren't searched for, and may lie lower. The check that follows covers only the members that are marked as within it. On 23 measured adiabatic ionisation energies of transition metals' compounds (small oxides, carbonyls, Cp compounds and three monofluorides), ωB97M-V is off by a mean of 0.22 eV (2.9%), which passes the limit of 5% that was set beforehand, as do its trends."], "members": [{"member": "RhCl3", "note": "The methods disagree on the spin of RhCl3: the triplet is lower in PBE0-D3(BJ) and r²SCAN-D4, by up to 0.24 eV. The relaxed RhCl3 is taken as the singlet in every method. The methods disagree on the spin of RhCl3: the quintet is lower in r²SCAN-D4, by up to 0.02 eV. The relaxed RhCl3 is taken as the singlet in every method. Its own record has more doubts.", "ωB97M-V": 10.31, "PBE0-D3(BJ)": 9.81, "r²SCAN-D4": 9.42, "B2GP-PLYP-D3(BJ)": 9.77, "CCSD(T)": 10.01}, {"member": "RhCl2(OH)", "note": "The methods disagree on the spin of RhCl2(OH): the triplet is lower in r²SCAN-D4, by up to 0.03 eV. The relaxed RhCl2(OH) is taken as the singlet in every method.", "ωB97M-V": 9.94, "PBE0-D3(BJ)": 9.67, "r²SCAN-D4": 9.4, "B2GP-PLYP-D3(BJ)": 9.59, "CCSD(T)": 9.77}, {"member": "Rh(OH)3", "ωB97M-V": 9.21, "PBE0-D3(BJ)": 9.0, "r²SCAN-D4": 8.77, "B2GP-PLYP-D3(BJ)": 9.01, "CCSD(T)": 9.17}], "agreement": {"margin": 0.05, "all methods": {"on_each_member's_sign": {"agree": 3, "disagree": 0}, "on_each_pair's_order": {"agree": 2, "disagree": 0, "too_close_to_tell": 1}}, "PBE0-D3(BJ) against ωB97M-V": {"on_each_member's_sign": {"agree": 3, "disagree": 0}, "on_each_pair's_order": {"agree": 3, "disagree": 0}, "mean_difference": -0.327, "mean_absolute_difference_as_percent_of_the_mean_size": 3.3, "mean_absolute_difference_in_changes_between_members_as_percent_of_their_mean_size": 26.4}, "r²SCAN-D4 against ωB97M-V": {"on_each_member's_sign": {"agree": 3, "disagree": 0}, "on_each_pair's_order": {"agree": 2, "disagree": 0, "too_close_to_tell": 1}, "mean_difference": -0.623, "mean_absolute_difference_as_percent_of_the_mean_size": 6.3, "mean_absolute_difference_in_changes_between_members_as_percent_of_their_mean_size": 40.9}, "B2GP-PLYP-D3(BJ) against ωB97M-V": {"on_each_member's_sign": {"agree": 3, "disagree": 0}, "on_each_pair's_order": {"agree": 3, "disagree": 0}, "mean_difference": -0.363, "mean_absolute_difference_as_percent_of_the_mean_size": 3.7, "mean_absolute_difference_in_changes_between_members_as_percent_of_their_mean_size": 30.9}, "CCSD(T) against ωB97M-V": {"on_each_member's_sign": {"agree": 3, "disagree": 0}, "on_each_pair's_order": {"agree": 3, "disagree": 0}, "mean_difference": -0.17, "mean_absolute_difference_as_percent_of_the_mean_size": 1.7, "mean_absolute_difference_in_changes_between_members_as_percent_of_their_mean_size": 23.6}}}, {"quantity": "the adiabatic electron affinity, in eV", "methods_and_checks": ["Single points in PySCF, in a triple-zeta basis with diffuse functions (quadruple zeta for CCSD(T)), on ωB97X-D3(BJ) structures, with a shared spin–orbit shift and, unless the value is vertical, zero-point energy. A member may never have been made. Each ion has the lowest form that any start reached. Other isomers weren't searched for, and may lie lower. The check that follows covers only the members that are marked as within it. On 36 measured adiabatic electron affinities of transition metals' compounds (mostly oxides and carbonyls, with only two halides), ωB97M-V is off by a mean of 0.20 eV (9.8%), which passes the limit of 12% that was set beforehand, as do its trends."], "members": [{"member": "RhCl3", "note": "The methods disagree on the spin of RhCl3: the triplet is lower in PBE0-D3(BJ) and r²SCAN-D4, by up to 0.24 eV. The relaxed RhCl3 is taken as the singlet in every method. The methods disagree on the spin of RhCl3: the quintet is lower in r²SCAN-D4, by up to 0.02 eV. The relaxed RhCl3 is taken as the singlet in every method. Its own record has more doubts.", "ωB97M-V": 4.24, "PBE0-D3(BJ)": 4.12, "r²SCAN-D4": 3.94, "B2GP-PLYP-D3(BJ)": 3.95, "CCSD(T)": 4.14}, {"member": "RhCl2(OH)", "note": "The methods disagree on the spin of RhCl2(OH): the triplet is lower in r²SCAN-D4, by up to 0.03 eV. The relaxed RhCl2(OH) is taken as the singlet in every method.", "ωB97M-V": 3.71, "PBE0-D3(BJ)": 3.51, "r²SCAN-D4": 3.34, "B2GP-PLYP-D3(BJ)": 3.43, "CCSD(T)": 3.57}, {"member": "Rh(OH)3", "ωB97M-V": 2.24, "PBE0-D3(BJ)": 1.97, "r²SCAN-D4": 1.8, "B2GP-PLYP-D3(BJ)": 1.9, "CCSD(T)": 2.02}], "agreement": {"margin": 0.05, "all methods": {"on_each_member's_sign": {"agree": 3, "disagree": 0}, "on_each_pair's_order": {"agree": 3, "disagree": 0}}, "PBE0-D3(BJ) against ωB97M-V": {"on_each_member's_sign": {"agree": 3, "disagree": 0}, "on_each_pair's_order": {"agree": 3, "disagree": 0}, "mean_difference": -0.197, "mean_absolute_difference_as_percent_of_the_mean_size": 5.8, "mean_absolute_difference_in_changes_between_members_as_percent_of_their_mean_size": 7.5}, "r²SCAN-D4 against ωB97M-V": {"on_each_member's_sign": {"agree": 3, "disagree": 0}, "on_each_pair's_order": {"agree": 3, "disagree": 0}, "mean_difference": -0.37, "mean_absolute_difference_as_percent_of_the_mean_size": 10.9, "mean_absolute_difference_in_changes_between_members_as_percent_of_their_mean_size": 7.0}, "B2GP-PLYP-D3(BJ) against ωB97M-V": {"on_each_member's_sign": {"agree": 3, "disagree": 0}, "on_each_pair's_order": {"agree": 3, "disagree": 0}, "mean_difference": -0.303, "mean_absolute_difference_as_percent_of_the_mean_size": 8.9, "mean_absolute_difference_in_changes_between_members_as_percent_of_their_mean_size": 3.0}, "CCSD(T) against ωB97M-V": {"on_each_member's_sign": {"agree": 3, "disagree": 0}, "on_each_pair's_order": {"agree": 3, "disagree": 0}, "mean_difference": -0.153, "mean_absolute_difference_as_percent_of_the_mean_size": 4.5, "mean_absolute_difference_in_changes_between_members_as_percent_of_their_mean_size": 6.0}}}, {"quantity": "the peak of the total cross section for ionisation by electrons, in Å²", "methods_and_checks": ["The binary-encounter-Bethe (BEB) model, on PySCF's Hartree–Fock orbitals with its threshold moved to DFT's ionisation energy, or on G₀W₀'s levels from ωB97X-D3(BJ). Both have core potentials beyond Ne. On 1 measured peak cross section of a transition metal's compound, BEB on Hartree–Fock's levels is off by 0.30 Å² (2.0%), but that is too few to judge."], "members": [{"member": "RhCl3", "note": "The methods disagree on the spin of RhCl3: the triplet is lower in PBE0-D3(BJ) and r²SCAN-D4, by up to 0.24 eV. The relaxed RhCl3 is taken as the singlet in every method. The methods disagree on the spin of RhCl3: the quintet is lower in r²SCAN-D4, by up to 0.02 eV. The relaxed RhCl3 is taken as the singlet in every method.", "BEB on Hartree–Fock's levels": 13.8, "BEB on G₀W₀'s levels": 15.8}, {"member": "RhCl2(OH)", "note": "The methods disagree on the spin of RhCl2(OH): the triplet is lower in r²SCAN-D4, by up to 0.03 eV. The relaxed RhCl2(OH) is taken as the singlet in every method.", "BEB on Hartree–Fock's levels": 12.1, "BEB on G₀W₀'s levels": 14.5}, {"member": "Rh(OH)3", "BEB on Hartree–Fock's levels": 9.86, "BEB on G₀W₀'s levels": 12.3}], "agreement": {"BEB on G₀W₀'s levels against BEB on Hartree–Fock's levels": {"on_each_member's_sign": {"agree": 3, "disagree": 0}, "on_each_pair's_order": {"agree": 3, "disagree": 0}, "mean_difference": 2.28, "mean_absolute_difference_as_percent_of_the_mean_size": 19.1, "mean_absolute_difference_in_changes_between_members_as_percent_of_their_mean_size": 11.2}}}, {"quantity": "the mean static electronic polarisability, in Å³", "methods_and_checks": ["ωB97M-V without its VV10 term, in PySCF, with all electrons in x2c-TZVPPall and diffuse functions. The polarisability is the electronic part alone, from the dipole in small static fields. The check that follows covers only the members that are marked as within it. On 16 measured polarisabilities (of hydrides, halides, three metallocenes and OsO4), ωB97M-V is off by a mean of 0.31 Å³ (3.6%), which passes the limit of 6% that was set beforehand, as do its trends."], "members": [{"member": "RhCl3", "note": "The methods disagree on the spin of RhCl3: the triplet is lower in PBE0-D3(BJ) and r²SCAN-D4, by up to 0.24 eV. The relaxed RhCl3 is taken as the singlet in every method. The methods disagree on the spin of RhCl3: the quintet is lower in r²SCAN-D4, by up to 0.02 eV. The relaxed RhCl3 is taken as the singlet in every method.", "ωB97M-V": 12.4}, {"member": "RhCl2(OH)", "note": "The methods disagree on the spin of RhCl2(OH): the triplet is lower in r²SCAN-D4, by up to 0.03 eV. The relaxed RhCl2(OH) is taken as the singlet in every method.", "ωB97M-V": 10.9}, {"member": "Rh(OH)3", "ωB97M-V": 7.78}]}]}